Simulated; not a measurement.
{"formula": "ScRhIrSi2", "space_group": "I-4m2", "property": "optical response and colour of a metal", "method": {"name": "r²SCAN", "program": "dft", "known_error": "In our tests on 21 metals, its reflectance near 633 nm missed the measured one by 4 percentage points in the median, but by 19 to 28 in copper, TiN and AuAl₂, and in an earlier test by 38 in VN."}, "notes": ["The spectrum is that of independent particles, without local fields or spin–orbit coupling. The free electrons' damping isn't calculated, but taken as 0.1 eV. The transitions between bands are smeared by 0.1 eV, and their lifetimes, which would smooth peaks and dips, are left out.", "A reflectance is a flat surface's at normal incidence, and the colour is that of its mirror reflection in daylight. They and ε are means over polarisations. The film is free-standing and has that mean ε, and the sunlight is AM1.5G. The sphere is far smaller than the wavelength, and a value for a range is a mean over photon energy.", "The lowest plasmon is taken as the first energy at which ε₁ rises through zero with an ε₂ under 2, or under 5 if that zero is sharp. The strongest peak of energy loss can lie far higher. Over 8 eV ε₁ often grazes zero, so the plasmon can be many eV wide, and another zero could have counted. Its energy hasn't been tested against measurement."], "values": {"unscreened_plasma_energy_of_free_electrons_eV": 4.49, "least_unscreened_plasma_energy_over_polarisations_eV": 3.91, "polarisation_of_plasmon_and_onset": "along c", "lowest_plasmon_eV": 18.49, "interband_onset_eV": null, "reflectance_percent": {"450 nm": 42, "550 nm": 51, "633 nm": 52, "650 nm": 53}, "permittivity_at_633_nm": {"ε1": 1.2, "ε2": 17}, "interband_ε2": {"0.5 eV": 33, "0.75 eV": 30, "1 eV": 28, "1.25 eV": 21, "1.5 eV": 22, "2 eV": 16, "3 eV": 11, "5 eV": 9.0}, "colour_CIELAB": {"L*": 77, "a*": -4, "b*": 8, "C*": 9}, "sunlight_absorbed_by_an_opaque_piece_percent": 45, "daylight_through_a_10_nm_film_percent": 27, "width_of_hyperbolic_range_eV": 0.0, "absorption_of_a_small_sphere_in_water_um2_per_um3": {"400 to 700 nm": 18, "700 to 1350 nm": 5.1}, "mean_interband_ε2_from_800_to_2500_nm": 26}, "structure": {"cell": {"a": 3.987, "c": 9.75}, "sites": [["Sc", "2a", 0, 0, 0], ["Rh", "2c", 0, 0.5, 0.25], ["Ir", "2d", 0, 0.5, 0.75], ["Si", "4e", 0, 0, 0.3803]], "relaxed_in": "r²SCAN", "starting_structure": "a calculated one from the Open Quantum Materials Database"}, "ground_state": {"method": "r²SCAN", "program": "dft", "energy_above_hull_meV_per_atom": 0, "magnetic_order": "none"}, "notes_on_the_results": {"notes": ["The free electrons' plasma energy is 4.49 eV (3.9 across c and 5.5 along c). The plasmon is given for light polarised along c, where the crystal conducts best. That polarisation's ε₁ first rises through zero at 2.70 eV, but with an ε₂ of 5.7 that is too damped to count as a plasmon. The lowest zero that is sharp, or has little loss, is the plasmon at 18.49 eV.", "For light polarised along c, the ε₂ of the transitions between bands is already over 1 at 0.3 eV, the lowest energy that is looked at, so no onset is given. A clear window, in which it stays under 1 just above the plasmon, is looked for only where the plasmon lies under 5 eV.", "At 633 nm, by axis, ε is 4.5 + 20i across c and −5.6 + 11i along c. Depending on the polarisation, it reflects 50% across c and 57% along c, a contrast of 7 points.", "The absorption of a small sphere of it in water has no strong, clear peak between 0.5 and 5 eV, but rises to 51 μm² per μm³ by 5 eV. The sphere's plasmon needs ε₁ near −3.5 and a small ε₂.", "From 0.74 eV to 2.47 eV, ε₁ is negative for one polarisation and positive for another, and that is the widest of several such stretches. But to count as hyperbolic it has to be larger in size than ε₂ in both, and no such range is 0.05 eV wide. Within that stretch it comes nearest at 1.36 eV, where ε is 12 + 23i across c and −20 + 17i along c."]}, "run_times": {"this_property": ["r²SCAN single point with independent-particle optics (5 atoms, 864 k-points, 67 bands, k·p interpolation between the k-points): 42 s on 4 vCPUs (AMD EPYC)."]}}